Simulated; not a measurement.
{"formula": "PtAg3Au4", "space_group": "Immm", "property": "electric field gradients and quadrupole couplings", "method": {"name": "r²SCAN", "program": "dft", "known_error": "These runs use's own PAW data, which differ from the ground state's."}, "notes": ["The gradients are for atoms at rest. Vzz is the tensor's principal value of largest size. A coupling is the size of eQVzz/h, for the isotope's tabulated quadrupole moment Q (Stone, IAEA, INDC(NDS)-0833, 2021). A site's number counts its element's sites in the structure's order.", "Spin–orbit coupling is left out, which can move the gradients at and beside Pt and Au. In our tests it moved some heavy elements' by next to nothing, and Bi's in Bi₂Se₃ by over half.", "We haven't compared a gradient at Pt with measurement, so the known error doesn't cover it."], "caution": "Some of these results are doubtful; see the notes after them.", "values": {"sites": {"Pt": {"Vzz_1e21_V_per_m2": 4.73, "asymmetry": 0.88}, "Ag1": {"Vzz_1e21_V_per_m2": -4.49, "asymmetry": 0.77}, "Ag2": {"Vzz_1e21_V_per_m2": -3.53, "asymmetry": 0.88}, "Au1": {"Vzz_1e21_V_per_m2": -3.33, "asymmetry": 0.89, "Vzz_axis": "along a (towards a neighbouring Au)", "isotope": "197Au", "quadrupole_coupling_size_MHz": 44.0, "highest_NQR_line_MHz": 24.7}, "Au2": {"Vzz_1e21_V_per_m2": 9.61, "asymmetry": 0.19, "Vzz_axis": "along c", "isotope": "197Au", "quadrupole_coupling_size_MHz": 127, "highest_NQR_line_MHz": 63.9}}}, "structure": {"cell": {"a": 2.946, "b": 4.821, "c": 19.46}, "sites": [["Pt", "2a", 0, 0, 0], ["Ag", "2c", 0.5, 0.5, 0], ["Ag", "4i", 0, 0, 0.2432], ["Au", "4j", 0.5, 0, 0.1196], ["Au", "4j", 0.5, 0, 0.3694]], "relaxed_in": "r²SCAN", "starting_structure": "a calculated one from the Alexandria database"}, "ground_state": {"method": "r²SCAN", "program": "dft", "energy_above_hull_meV_per_atom": 60, "magnetic_order": "none"}, "notes_on_the_results": {"notes": ["By Löwdin's projections in the DFT code, Au1's d orbitals hold 9.74 electrons, and dxy + dx²−y² − (dxz + dyz)/2 − dz² is 0.00, with z along the axis of Vzz; Au2's d orbitals hold 9.79 electrons, and dxy + dx²−y² − (dxz + dyz)/2 − dz² is −0.02, with z along the axis of Vzz. These counts move charge from anions to cations, so they compare only between sites with like neighbours, and to about 0.03 electron. A positive imbalance makes Vzz more positive, but uneven p orbitals, which aren't counted, often outweigh it.", "The gradient at Pt is what is left of large parts that cancel.", "The gradient at Au1 and Au2 is less sure than the known error says. Those of linear gold(I) were 11 to 38% too small, and those of square-planar gold(III) up to 1.9 mm/s off, most of all where the measured one is near zero.", "At Pt, Ag1 and Ag2, a coarser mesh of k-points may change the gradient by up to a quarter, or by 0.04 × 10²¹ V/m² where it is small.", "Where the asymmetry is near 1, Vzz's sign and axis say little."]}, "run_times": {"this_property": ["r²SCAN single point with electric field gradients (8 atoms, 3,240 k-points): 28 s on 16 vCPUs (Intel Xeon).", "r²SCAN single point with electric field gradients on a coarser k-mesh as a check (8 atoms, 1,536 k-points): 62 s on 4 vCPUs (Intel Xeon).", "r²SCAN single point (8 atoms, 640 k-points): 86 s on 4 vCPUs (Intel Xeon).", "Together these used 17 vCPU-minutes."]}}